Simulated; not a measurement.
{"stack_from_the_bottom_up": "Ru(0001) | PtAl2(110)", "subject": "The electrical resistance and the adhesion of a clean, sharp join of two conductors, as at the floor of a via in a chip's wiring.", "series": ["Sharp joins with Ru(0001) (what changes is the other conductor, and with it the match of the lattices)", "Sharp joins with PtAl2(110) (what changes is the other conductor, and with it the match of the lattices)"], "method": {"structure": "Plane-wave PAW r²SCAN in our DFT code, at 0 K, with a smooth cutoff centred on 570 eV and no spin–orbit coupling. The slab has 138 atoms and 97 Å², with vacuum beyond it and a dipole correction. Its crystals share one plane lattice, at which each bulk was relaxed along the normal. Each lead's outer planes keep that bulk's spacing, and the upper ones move as one block. The rest was relaxed with 8 k-points in the plane and 0.2 eV of Gaussian smearing, without spin.", "search": "The learned potentials PET-MAD-XS and PET-MAD proposed forms, in 810 relaxations and short anneals. Those varied each crystal's translation and twin, and the number of each lead's atoms at its face (by whole formula units), which come from or go to its bulk. The first, independent searches ended 0.00 and 0.02 J/m² over PET-MAD's lowest, and others went on from their forms, so a lower one may well exist. r²SCAN relaxed 8 forms, and the lowest that kept both leads' crystals whole is given. The faces, their terminations and orientation, and the repeat were chosen, and not searched. The interfaces were kept sharp, so mixing and reaction weren't tried.", "resistance": "Landauer transmission at zero bias between two semi-infinite perfect crystals, from plane-wave PAW DFT in our DFT code, in r²SCAN, PBEsol, LAK (the meta-GGA of Lebeda, Aschebrock and Kümmel) and PBEsol+SOC (with spin–orbit coupling), all on one structure. The junction's potential comes from a slab of 273 atoms, with about 15 Å or more of each crystal, k-points that span 38 Å or more, a Gaussian smearing of 0.1 eV and no search for lower electronic states. Each crystal's potential comes from a bulk run of its own. The plane waves fade out smoothly around 570 eV in r²SCAN, 360 eV in PBEsol, 570 eV in LAK and 360 eV in PBEsol+SOC. The conductance per area, G, is averaged over the electrons' energies at 300 K, with the atoms at rest, and is summed over 58 inequivalent k-points in r²SCAN, on a fixed mesh of 14×8. With G₁ and G₂ the perfect crystals' ballistic conductances, the specific resistance is 1/G − (1/G₁ + 1/G₂)/2, a formula that takes the arriving electrons' directions to be randomised. 1 fΩ m² is 10⁻¹⁵ Ω m².", "adhesion": "The work of adhesion parts two materials. A bare lead is left with a perfect, pure face, for which any atoms come from or go to its bulk. Each half keeps the stack's plane lattice, and was shaken and relaxed by r²SCAN, with no search for reconstructions. The energies are single points with 18 k-points and 0.15 eV of smearing, extrapolated to none, each with a search for lower electronic states, which tries other magnetic orders in r²SCAN only. PBEsol and RPBE use r²SCAN's structures, scaled evenly to their own mean volume of the two leads."}, "checks_and_errors": {"resistance": "This method missed its lab check. On sharp joins of 27 pairs of elemental metals, the main method differed from the resistances measured in cold, mostly sputtered multilayers by a factor of 1.8 on average, with 16 too high, and several off by over threefold. A magnet counted by a quarter of the sum of its two spins' resistances. Without the 4 pairs that mix most in those samples the mean factor was 1.6. Where two pairs' measurements differ by over 75%, it ordered them rightly 83% of the time. Through a layer of h-BN it was many orders of magnitude under the one measurement, whose transferred sheet may not have been in clean contact. We found no usable measurement for a conducting liner, a residue or a compound's join. As a second code, SIESTA with TBtrans repeated 88 of our smaller junctions in PBEsol, on the same structures and by the same formula. Of those, 53 had a liner or residue, and 81 were drawn at random. It gave no result on 2 more. It hadn't finished 2 more. Our DFT code's whole resistance differed from SIESTA's by a median 1.9%, and by at most 17%.", "adhesion": "Works of adhesion missed our lab check, on 12 similar pairs, nearly all with Cu. Clean cells at 0 K differed from the measurements, most of which were made hot, by 99% of their size on average (10 too high).", "our_tests_of_these_stacks": "In 12 stacks, longer leads with refined k-points moved the resistance by under 4%, but by 9% through graphene. In eight, denser k-points moved the work by under 1%. Relaxing 4 Å more of each lead moved the work by up to 3%, and the resistance by up to 4% in six joins and by 5, 9 and 21% through three crystalline films. In 12 joins drawn at random, a search of twice the effort from another seed found a form over 0.01 J/m² lower once, by 0.02 J/m². Another orientation can change both values far more. ", "limits": "A real join is often rough, mixed or contaminated. A small repeat has no widely spaced misfit dislocations, and fixes the crystals' orientation and strain."}, "layers_in_r²SCAN": {"lower Ru": {"crystal": "hcp", "surface_cells": 15, "principal_strains_in_the_plane_percent": [1.5, 0.4], "strain_along_the_normal_percent": -0.5}, "upper PtAl2": {"crystal": "fluorite", "surface_cells": 4, "principal_strains_in_the_plane_percent": [-0.4, -1.4], "strain_along_the_normal_percent": 1.0, "least_angle_between_its_closest_rows_and_those_of_the_crystal_below_deg": 0}, "atoms_added_to_the_lower_and_the_upper_lead's_perfect_face": [0, 3]}, "resistance": {"by_method": {"r²SCAN": {"specific_resistance_fOhm_m2": 1.58, "conductance_per_fOhm_m2": 0.4118, "perfect_crystal's_ballistic_conductance_per_fOhm_m2": {"lower Ru": 1.67, "upper PtAl2": 0.916}, "percent_of_channels_reflected": {"lower Ru": 75.3, "upper PtAl2": 55.0}, "percent_that_must_reflect_for_want_of_a_channel_at_the_same_wavevector_of_this_cell": {"lower Ru": 45.0, "upper PtAl2": 0.0}, "change_in_the_resistance_on_every_other_k_point_percent": 1.1}, "PBEsol": {"specific_resistance_fOhm_m2": 1.58, "conductance_per_fOhm_m2": 0.4114, "perfect_crystal's_ballistic_conductance_per_fOhm_m2": {"lower Ru": 1.66, "upper PtAl2": 0.915}, "percent_of_channels_reflected": {"lower Ru": 75.2, "upper PtAl2": 55.1}, "percent_that_must_reflect_for_want_of_a_channel_at_the_same_wavevector_of_this_cell": {"lower Ru": 45.0, "upper PtAl2": 0.0}, "change_in_the_resistance_on_every_other_k_point_percent": 0.4}, "LAK": {"specific_resistance_fOhm_m2": 1.56, "conductance_per_fOhm_m2": 0.4157, "perfect_crystal's_ballistic_conductance_per_fOhm_m2": {"lower Ru": 1.67, "upper PtAl2": 0.916}, "percent_of_channels_reflected": {"lower Ru": 75.2, "upper PtAl2": 54.6}, "percent_that_must_reflect_for_want_of_a_channel_at_the_same_wavevector_of_this_cell": {"lower Ru": 45.0, "upper PtAl2": 0.0}, "change_in_the_resistance_on_every_other_k_point_percent": 0.5}, "PBEsol+SOC": {"specific_resistance_fOhm_m2": 1.65, "conductance_per_fOhm_m2": 0.3947, "perfect_crystal's_ballistic_conductance_per_fOhm_m2": {"lower Ru": 1.64, "upper PtAl2": 0.869}, "percent_of_channels_reflected": {"lower Ru": 75.9, "upper PtAl2": 54.6}, "percent_that_must_reflect_for_want_of_a_channel_at_the_same_wavevector_of_this_cell": {"lower Ru": 47.0, "upper PtAl2": 0.0}, "change_in_the_resistance_on_every_other_k_point_percent": -0.7}}, "range_across_methods_as_percent_of_their_mean": 5.8, "what_it_adds_to_a_via_of_10_by_10_nm_in_r²SCAN_ohm": 15.8, "specific_resistance_if_the_join_scattered_every_electron_at_random_from_r²SCAN's_leads_fOhm_m2": 0.846}, "adhesion": {"lower Ru | upper PtAl2": {"work_of_adhesion_J_m2": {"r²SCAN": 3.87, "PBEsol": 4.17, "RPBE": 3.21}, "work_functions_of_the_parted_faces_in_r²SCAN_eV": {"lower half": 4.91, "upper half": 4.59}}}, "other_low_forms": [{"r²SCAN_energy_over_the_given_form_J_m2": 0.009, "r²SCAN_specific_resistance_fOhm_m2": 1.53}], "with_copper_for_comparison": {"Cu(111) | Ru(0001)": {"specific_resistance_fOhm_m2": {"r²SCAN": 1.05, "PBEsol": 1.06, "LAK": 1.04}, "work_of_adhesion_J_m2": {"r²SCAN": 3.33, "PBEsol": 3.56, "RPBE": 2.57}}, "Cu(111) | PtAl2(110)": {"specific_resistance_fOhm_m2": {"r²SCAN": 0.442, "PBEsol": 0.44, "LAK": 0.441, "PBEsol+SOC": 0.475}, "work_of_adhesion_J_m2": {"r²SCAN": 2.57, "PBEsol": 2.71, "RPBE": 1.91}}}, "bonds_and_charges_in_r²SCAN": {"lower Ru | upper PtAl2": {"spacing_of_the_two_first_layers_A": 2.21, "their_ranges_of_heights_A": [0.1, 0.4], "pairs_of_the_two_materials": {"Ru-Al": {"shortest_A": 2.5, "within_3.19_A": {"per_nm2": 31.0, "mean_A": 2.65}}, "Ru-Pt": {"shortest_A": 2.74, "within_3.37_A": {"per_nm2": 15.5, "mean_A": 2.86}}}, "atoms_at_the_interface": {"lower Ru": {"Ru": {"atoms": 15, "mean_bader_charge_e": -0.48}}, "upper PtAl2": {"Al": {"atoms": 10, "mean_bader_charge_e": 1.95}, "Pt": {"atoms": 5, "mean_bader_charge_e": -2.58}}}}, "the leads' deeper relaxed planes": {"lower Ru": {"Ru": {"atoms": 30, "mean_bader_charge_e": 0.01}}, "upper PtAl2": {"Al": {"atoms": 16, "mean_bader_charge_e": 2.04}, "Pt": {"atoms": 8, "mean_bader_charge_e": -4.07}}}, "net_bader_charge_e_per_nm2": {"lower Ru": -7.2, "upper PtAl2": 7.2}}, "structure": {"about": "The relaxed slab. Its first 30 atoms and its next 24 are perfect crystal, which the lower and the upper lead continue.", "cell_A": [[7.1939, 0.0, 0.0], [2.4832, 13.4582, 0.0], [0.0, 0.0, 33.0]], "atoms_A": [["Ru", -0.001, 0.002, 8.62], ["Ru", 2.563, 0.899, 8.62], ["Ru", 5.126, 1.796, 8.62], ["Ru", 0.496, 2.693, 8.62], ["Ru", 3.06, 3.591, 8.62], ["Ru", 5.623, 4.488, 8.62], ["Ru", 0.993, 5.385, 8.62], ["Ru", 3.556, 6.282, 8.62], ["Ru", 6.12, 7.179, 8.62], ["Ru", 1.489, 8.077, 8.62], ["Ru", 4.053, 8.974, 8.62], ["Ru", 6.616, 9.871, 8.62], ["Ru", 1.986, 10.768, 8.62], ["Ru", 4.549, 11.665, 8.62], ["Ru", 7.113, 12.563, 8.62], ["Ru", 8.658, 12.26, 6.5], ["Ru", 4.027, 13.157, 6.5], ["Ru", 4.108, 0.596, 6.5], ["Ru", 6.671, 1.494, 6.5], ["Ru", 2.041, 2.391, 6.5], ["Ru", 4.604, 3.288, 6.5], ["Ru", 7.168, 4.185, 6.5], ["Ru", 2.537, 5.083, 6.5], ["Ru", 5.101, 5.98, 6.5], ["Ru", 7.664, 6.877, 6.5], ["Ru", 3.034, 7.774, 6.5], ["Ru", 5.597, 8.671, 6.5], ["Ru", 8.161, 9.569, 6.5], ["Ru", 3.531, 10.466, 6.5], ["Ru", 6.094, 11.363, 6.5], ["Al", 3.744, 0.046, 23.572], ["Al", 6.163, 3.411, 23.572], ["Al", 1.389, 6.775, 23.572], ["Al", 3.808, 10.14, 23.572], ["Al", 8.601, 11.854, 23.572], ["Al", 1.343, 1.76, 23.572], ["Al", 3.762, 5.124, 23.572], ["Al", 6.182, 8.489, 23.572], ["Pt", 8.592, 9.314, 23.572], ["Pt", 3.817, 12.679, 23.572], ["Pt", 3.753, 2.585, 23.572], ["Pt", 6.172, 5.95, 23.572], ["Al", 2.566, 3.411, 25.681], ["Al", 4.986, 6.775, 25.681], ["Al", 7.405, 10.14, 25.681], ["Al", 0.147, 0.046, 25.681], ["Al", 4.94, 1.76, 25.681], ["Al", 7.359, 5.124, 25.681], ["Al", 2.585, 8.489, 25.681], ["Al", 5.004, 11.854, 25.681], ["Pt", 7.414, 12.679, 25.681], ["Pt", 7.35, 2.585, 25.681], ["Pt", 2.575, 5.95, 25.681], ["Pt", 4.995, 9.314, 25.681], ["Ru", 8.679, 12.273, 14.923], ["Ru", 4.044, 13.184, 14.966], ["Ru", 4.093, 0.571, 14.936], ["Ru", 6.655, 1.517, 14.938], ["Ru", 1.994, 2.366, 14.942], ["Ru", 4.559, 3.272, 14.97], ["Ru", 7.15, 4.174, 14.93], ["Ru", 2.519, 5.099, 14.927], ["Ru", 5.046, 5.957, 14.939], ["Ru", 7.644, 6.884, 15.015], ["Ru", 3.121, 7.773, 14.951], ["Ru", 5.606, 8.702, 14.919], ["Ru", 8.184, 9.576, 14.957], ["Ru", 3.57, 10.461, 14.952], ["Ru", 6.156, 11.378, 14.942], ["Ru", 0.008, 0.008, 12.874], ["Ru", 2.562, 0.902, 12.855], ["Ru", 5.115, 1.791, 12.869], ["Ru", 7.675, 2.69, 12.84], ["Ru", 3.031, 3.591, 12.876], ["Ru", 5.612, 4.48, 12.865], ["Ru", 8.171, 5.393, 12.889], ["Ru", 3.538, 6.277, 12.835], ["Ru", 6.117, 7.182, 12.876], ["Ru", 1.503, 8.069, 12.878], ["Ru", 4.059, 8.98, 12.846], ["Ru", 6.633, 9.873, 12.85], ["Ru", 2.005, 10.772, 12.881], ["Ru", 4.561, 11.674, 12.878], ["Ru", 7.128, 12.569, 12.837], ["Ru", 8.668, 12.264, 10.746], ["Ru", 4.026, 13.153, 10.744], ["Ru", 4.109, 0.601, 10.739], ["Ru", 6.664, 1.493, 10.736], ["Ru", 2.041, 2.395, 10.742], ["Ru", 4.595, 3.288, 10.745], ["Ru", 7.164, 4.194, 10.744], ["Ru", 2.527, 5.08, 10.737], ["Ru", 5.104, 5.978, 10.746], ["Ru", 7.661, 6.88, 10.755], ["Ru", 3.033, 7.779, 10.74], ["Ru", 5.604, 8.672, 10.741], ["Ru", 8.17, 9.564, 10.746], ["Ru", 3.536, 10.475, 10.748], ["Ru", 6.097, 11.365, 10.738], ["Al", 2.842, 3.524, 17.096], ["Al", 5.839, 7.159, 16.98], ["Al", 6.758, 9.937, 17.092], ["Al", 0.058, 0.139, 17.126], ["Al", 5.031, 1.736, 17.11], ["Al", 8.014, 5.38, 17.111], ["Al", 1.683, 8.096, 16.974], ["Al", 4.763, 11.756, 17.086], ["Pt", 7.333, 12.518, 17.303], ["Pt", 7.455, 2.778, 17.309], ["Pt", 3.275, 6.125, 17.372], ["Pt", 4.322, 9.16, 17.369], ["Al", 1.512, 6.789, 19.402], ["Al", 3.71, 10.212, 19.519], ["Al", 6.244, 13.443, 19.41], ["Al", 6.238, 3.349, 19.44], ["Al", 3.851, 5.056, 19.527], ["Al", 6.046, 8.487, 19.388], ["Al", 8.536, 11.918, 19.431], ["Al", 1.348, 1.847, 19.403], ["Pt", 3.815, 2.554, 19.32], ["Pt", 6.255, 5.918, 19.194], ["Pt", 8.492, 9.34, 19.188], ["Pt", 3.764, 12.717, 19.313], ["Al", 7.39, 10.124, 21.424], ["Al", 0.144, 0.043, 21.465], ["Al", 2.595, 3.406, 21.46], ["Al", 5.028, 6.764, 21.437], ["Al", 2.541, 8.506, 21.437], ["Al", 4.978, 11.868, 21.453], ["Al", 4.952, 1.763, 21.47], ["Al", 7.369, 5.143, 21.426], ["Pt", 2.593, 5.96, 21.496], ["Pt", 4.973, 9.312, 21.494], ["Pt", 7.396, 12.677, 21.517], ["Pt", 7.376, 2.585, 21.517], ["Al", 5.443, 4.467, 17.029], ["Pt", 2.553, 0.893, 17.299], ["Al", 2.113, 10.771, 17.028]]}, "run_times": ["r²SCAN relaxation of a bulk crystal, in our DFT code (2 atoms): 9 s on 8 vCPUs (AMD EPYC).", "r²SCAN relaxation of a bulk crystal, in our DFT code (3 atoms): 19 s on 16 vCPUs (Intel Xeon).", "r²SCAN relaxation of the bulk crystals on their common plane lattice, in our DFT code (3 atoms): 107 s on 16 vCPUs (AMD EPYC).", "search for the stack's forms with the learned potentials PET-MAD-XS and PET-MAD, 4 runs (138 atoms): 432 to 917 s each on 16 vCPUs (AMD EPYC, Intel Xeon).", "r²SCAN relaxation of the stack, in our DFT code, 7 runs (135 to 138 atoms): 353 to 1,517 s each on 16 vCPUs (AMD EPYC, Intel Xeon).", "r²SCAN single point of a strained bulk crystal, in our DFT code, 2 runs (2 to 3 atoms): 52 to 182 s each on 16 vCPUs (AMD EPYC).", "r²SCAN relaxation of the stack, in our DFT code (141 atoms): 19 s on one H100.", "r²SCAN single point, in our DFT code, 2 runs (138 atoms): 71 to 72 s each on one H100.", "r²SCAN relaxation of one of the parted halves, in our DFT code, 2 runs (60 to 75 atoms): 87 to 197 s each on 16 vCPUs (AMD EPYC, Intel Xeon).", "r²SCAN single point, in our DFT code, 2 runs (60 to 75 atoms): 562 to 3,697 s each on 16 vCPUs (Intel Xeon).", "PBEsol relaxation of a bulk crystal, in our DFT code (2 atoms): 10 s on 8 vCPUs (AMD EPYC).", "PBEsol relaxation of a bulk crystal, in our DFT code (3 atoms): 12 s on 16 vCPUs (AMD EPYC).", "PBEsol single point, in our DFT code, 2 runs (60 to 75 atoms): 408 to 959 s each on 16 vCPUs (AMD EPYC 9755, Intel Xeon).", "RPBE relaxation of a bulk crystal, in our DFT code (2 atoms): 11 s on 8 vCPUs (AMD EPYC).", "RPBE relaxation of a bulk crystal, in our DFT code (3 atoms): 20 s on 16 vCPUs (Intel Xeon).", "RPBE single point, in our DFT code, 2 runs (60 to 75 atoms): 279 to 1,772 s each on 16 vCPUs (Intel Xeon, Intel Xeon 6975P-C).", "PBEsol single point, in our DFT code (138 atoms): 40 s on one H100.", "RPBE single point, in our DFT code (138 atoms): 34 s on one H100.", "PBEsol single point of a strained bulk crystal, in our DFT code (3 atoms): 233 s on 16 vCPUs (Intel Xeon).", "RPBE single point of a strained bulk crystal, in our DFT code (3 atoms): 226 s on 16 vCPUs (Intel Xeon).", "r²SCAN transmission in our DFT code, 2 runs (273 atoms): 216 s each on one H100.", "PBEsol transmission in our DFT code (273 atoms): 154 s on one H100.", "LAK transmission in our DFT code (273 atoms): 209 s on one H100.", "PBEsol+SOC transmission in our DFT code (273 atoms): 1,018 s on one H100."]}